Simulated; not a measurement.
{"formula": "Y3Al5O12", "space_group": "Ia-3d", "property": "the optical frequencies, with the atoms that move in each", "method": {"name": "lattice dynamics at Γ, starting from the crystal as relaxed in rVV10", "program": "VASP 6.6.1", "run_in": "rVV10", "as_run": ["VASP calculated the vibrations at Γ from displacements in rVV10, for the relaxed crystal."], "in_general": "The harmonic frequencies at the zone centre of the primitive cell are calculated in the ground state's own method and magnetic order, for a metal or an insulator. They leave out the longitudinal shift, anharmonicity and the rest of the zone, so they can't show that a crystal is stable. Against 15 or more crystals' measurements, r²SCAN's and HSE06's highest frequency was typically 2 or 3% off, more if soft. Our DFT code gives the force constants, or VASP the forces on displaced atoms, from which our own scripts take them. The scripts impose the crystal's symmetry and the acoustic sum rule, and find the modes."}, "notes": ["VASP calculated the vibrations at Γ from displacements in rVV10, for the relaxed crystal."], "values": {"lowest_optical_vibration_at_Γ_in_cm⁻¹": 116, "highest_vibration_at_Γ_without_the_longitudinal_shift_in_cm⁻¹": 829}, "structure": {"cell": {"a": 12.141}, "sites": [["Y", "24c", 0.125, 0, 0.25], ["Al", "16a", 0, 0, 0], ["Al", "24d", 0.375, 0, 0.25], ["O", "96h", 0.0305, 0.0506, 0.649]], "relaxed_in": "rVV10", "starting_structure": "a measured one from the Crystallography Open Database"}, "notes_on_the_results": {"notes": ["Optical vibrations at Γ in cm⁻¹, each with the element that has the largest share of its kinetic energy: 116 (×3, 83% Y), 127 (×3, 89% Y), 135 (×3, 92% Y), 136 (×3, 94% Y), 141 (×3, 91% Y), 154 (×3, 61% Y), 155 (×2, 68% Y), 161 (50% Y), 168 (76% Y), 169 (×3, 36% Al), 179 (×3, 71% Y), 206 (×3, 72% Y), 207 (×2, 62% Y), 208 (×3, 38% Al), 209 (×3, 42% Y), 214 (×3, 46% Al), 230 (×3, 49% O), 247 (×2, 40% Al), 249 (×3, 47% Y), 250 (×3, 63% O), 250 (61% O), 268 (×3, 65% Al), 272 (×3, 53% O), 277 (×3, 63% O), 279 (×3, 79% O), 287 (×3, 89% O), 296 (×3, 72% O), 297 (×2, 100% O), 305 (55% O), 313 (×3, 48% Al), 317 (86% O), 318 (×3, 56% O), 322 (×2, 56% Al), 323 (×2, 76% O), 338 (×3, 66% O), 349 (×3, 86% O), 350 (×2, 89% O), 352 (100% O), 354 (×3, 54% O), 356 (×3, 67% O), 359 (×3, 76% O), 368 (×3, 93% O), 369 (×3, 79% O), 372 (85% O), 374 (×3, 56% O), 381 (×2, 81% O), 384 (53% Al), 388 (×3, 93% O), 395 (×3, 79% O), 409 (63% O), 413 (×3, 54% O), 413 (×3, 61% O), 413 (×2, 54% O), 419 (×3, 70% O), 421 (×2, 62% O), 422 (66% O), 429 (×3, 92% O), 430 (×3, 72% Al), 446 (82% Al), 447 (×3, 66% Al), 447 (×3, 74% O), 449 (×3, 93% O), 489 (×3, 90% O), 489 (×3, 53% Al), 492 (68% O), 497 (×2, 91% O), 502 (×2, 83% O), 509 (×2, 80% O), 512 (×3, 93% O), 520 (×3, 96% O), 536 (100% O), 539 (×3, 64% O), 544 (×3, 73% O), 550 (×3, 73% O), 569 (×3, 82% O), 583 (×2, 76% O), 616 (73% O), 651 (×3, 65% O), 664 (×3, 65% O), 664 (×3, 65% O), 669 (×3, 73% O), 681 (×2, 100% O), 691 (×3, 59% O), 694 (×3, 65% O), 695 (×3, 92% O), 718 (×3, 69% O), 719 (×2, 78% O), 725 (×2, 65% O), 726 (99% O), 726 (×2, 54% O), 749 (×3, 82% O), 750 (100% O), 756 (×3, 65% O), 757 (×3, 79% O), 810 (68% O), 821 (×3, 67% O), 829 (59% O). In a polar crystal these are the transverse frequencies.", "Each element's frequency in cm⁻¹, if one of its atoms moved in every primitive cell, all in step, with the other atoms held, as a root mean square over sites and directions: Y 209, Al 469 and O 494. The root mean square of all the frequencies at Γ, with the three acoustic ones as zero, is 456 cm⁻¹."]}, "run_times": {"this_calculation": ["VASP, rVV10 forces in one displaced cell for Γ phonons, 16 runs (80 atoms, 3×3×3 k-mesh): 30 min to 1.8 h each on 16 vCPUs, summing to 18 h."]}}